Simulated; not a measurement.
{"formula": "RbLiPuS3", "space_group": "Cmcm", "property": "effective masses", "method": {"name": "r²SCAN+rVV10 without spin–orbit coupling or phonons, as the bare bands' conductivity masses, averaged over each edge's carriers at 300 K", "program": "The DFT code and BoltzTraP2 26.3.1", "known_error": "We have no test on magnets or on bands as narrow as its electrons', whose masses depend strongly on the functional, and whose real carriers often hop as small polarons."}, "notes": ["A carrier's mass is the harmonic mean over directions.", "The distance to the next band is the least at one k-point, among the states within 0.1 eV of the edge.", "A density-of-states mass is that of one band with both spins which would hold as many carriers.", "The moments are held in their order, which a real crystal may have lost at 300 K. Another order, even of nearly the same energy, can halve or double a heavy mass.", "Values are capped at 50 mₑ. A heavier mass is only rough, and the interpolation's noise can make it far too light.", "In reality an actinide's 5f bands are much changed by spin–orbit coupling and by correlation, which are left out, so the figures for any edge that is made of them are only a rough guide.", "Coordinates of k are in the reciprocal axes of the conventional cell.", "The remaining notes are on the crystal's structure and ground state.", "A partly filled 5f shell has several states in r²SCAN, and a calculation can end in one that is up to 0.1 eV per atom above the lowest, with another gap and another ranking of the magnetic orders.", "r²SCAN puts the filled 5f levels of plutonium too high and the empty ones too low, so the real gap may be much wider than r²SCAN's.", "r²SCAN+rVV10 can choose the wrong magnetic order, or give one to a crystal that really has none."], "caution": "Some of these results are doubtful; see the notes after them.", "structure": {"cell": {"a": 4.086, "b": 13.991, "c": 10.459}, "sites": [["Rb", "4c", 0, 0.2605, 0.25], ["Li", "4c", 0, 0.5396, 0.25], ["Pu", "4a", 0, 0, 0], ["S", "4c", 0, 0.9489, 0.25], ["S", "8f", 0, 0.3799, 0.5498]], "relaxed_in": "r²SCAN+rVV10", "starting_structure": "a calculated one from the Open Quantum Materials Database"}, "values": {"electron_mass_mₑ": 6.0, "electron_masses_by_direction_mₑ": {"along c": 2.6, "along a": 8.7, "along b": "over 50"}, "electron_density_of_states_mass_mₑ": 9.5, "effective_density_of_conduction_states_at_300_K_per_cm3": 7.3e+20, "conduction_bottom_at": "zone-boundary point k = (0.5, 0.5, 0)", "distance_to_the_next_conduction_band_of_its_spin_eV": 0.0, "distance_to_the_conduction_bottom_of_the_other_spin_eV": 1.17, "hole_mass_mₑ": 1.5, "hole_masses_by_direction_mₑ": {"along a": 0.78, "along c": 1.6, "along b": 20}, "hole_density_of_states_mass_mₑ": 3.5, "effective_density_of_valence_states_at_300_K_per_cm3": 1.6e+20, "valence_top_at": "Γ", "distance_to_the_next_valence_band_of_its_spin_eV": 0.0, "distance_to_the_valence_top_of_the_other_spin_eV": 0.67}, "ground_state": {"method": "r²SCAN+rVV10", "program": "dft", "energy_above_hull_meV_per_atom": 0, "magnetic_order": "ferromagnetic", "kind_of_order_is_decided_in_this_method": false}, "notes_on_the_results": {"notes": ["Electrons, whose edge lies at the zone-boundary point k = (0.5, 0.5, 0): 2.65 mₑ along c, 8.70 along a and 280 along b, with a harmonic mean of 6.05. Their density-of-states mass, that of one band with both spins which would hold as many carriers as all their valleys do, is 9.49 mₑ. At the edge's own wavevector, the next band of its spin lies 0.02 eV higher. Among the states within 0.1 eV of the edge, that vertical distance falls to zero. The other spin's edge lies about 1.17 eV higher.", "The gap of these bands, 0.52 eV, is well under HSE06's, 1.57, so their edges may be other states than the real ones, or have other shapes.", "The remaining notes are on the crystal's structure and ground state.", "The ground state's moments on plutonium are the spins alone, without the orbital moments that spin–orbit coupling brings. The real moments on plutonium, and their order, may be quite different, or they may vanish.", "The magnetic order is undecided, since the lowest states are too close to rank with confidence."]}, "run_times": {"this_property": ["r²SCAN+rVV10 single point with band energies, 7 runs (12 atoms, 144 k-points, spin-polarised): from 22 s (bands at 42 k-points) to 81 s (bands at 236 k-points) on 16 vCPUs, summing to 6.9 min.", "BoltzTraP2, band interpolation and Boltzmann transport (12 atoms, 10 bands, 762 irreducible k-points): 18 s on 4 vCPUs (AMD EPYC).", "Together these used 1.9 vCPU-hours."]}}